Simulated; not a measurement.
{"formula": "Rb3NaMg2Pb2", "space_group": "Pm", "property": "band gap", "method": {"name": "HSE06, without phonons or spin–orbit coupling, but for the values that name the coupling", "program": "dft", "known_error": "In our tests HSE06 closed several narrow gaps, of up to 0.3 eV, and an optical one of 0.75 eV. A zero can also be false where the real crystal has a lower symmetry."}, "caution": "The crystal's structure or ground state is in some doubt; see the notes after the results.", "structure": {"cell": {"a": 7.325, "b": 6.511, "c": 7.162, "beta": 101.56}, "sites": [["Rb", "1a", 0, 0, 0], ["Rb", "1a", 0.3548, 0, 0.6729], ["Rb", "1b", 0.0751, 0.5, 0.4021], ["Na", "1b", 0.677, 0.5, 0.7072], ["Mg", "2c", 0.5544, 0.249, 0.2122], ["Pb", "1a", 0.8012, 0, 0.4744], ["Pb", "1b", 0.3195, 0.5, 0.944]], "relaxed_in": "r²SCAN", "starting_structure": "a calculated one from the Open Quantum Materials Database"}, "values": {"band_gap_eV": 0.0, "band_gap_with_spin_orbit_eV": 0.0}, "ground_state": {"method": "r²SCAN", "program": "dft", "energy_above_hull_meV_per_atom": 39, "band_gap_eV": 0.0, "band_gap_with_spin_orbit_eV": 0.0, "magnetic_order": "none"}, "notes_on_the_results": {"notes": ["The valence and conduction bands overlap, by at least 0.04 eV.", "When HSE06 is made self-consistent with spin–orbit coupling, any gap is still under 0.05 eV.", "The remaining notes are on the crystal's structure and ground state.", "The ground state's bands, in r²SCAN, touch or overlap only slightly, and that functional can close a real gap."]}, "run_times": {"this_property": ["HSE06 single point with band energies (8 atoms, 54 k-points, bands at 9 k-points): 36 s on 16 vCPUs (AMD EPYC).", "HSE06+SOC single point with band energies (8 atoms, 54 k-points, bands at 2 k-points): 77 s on 32 vCPUs (AMD EPYC).", "Together these used 51 vCPU-minutes."]}}